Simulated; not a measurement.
{"formula": "Tl2ScPaSe4", "space_group": "P2/m", "property": "plasma frequency and Fermi velocity", "method": {"name": "r²SCAN+rVV10", "program": "The DFT code and BoltzTraP2 26.3.1", "known_error": "In our tests on 28 metals, its plasma frequencies missed the measured ones by 13% in the median and were mostly too high, most of all in the magnets Fe and FeSn, at 1.7 and 2.6 times the measured."}, "notes": ["BoltzTraP2 interpolated the bands from 663 irreducible k-points. The sums over the Fermi surface are at 300 K, without spin–orbit coupling. The plasma frequency is Drude's, unscreened. All electrons are taken to have one mean free path λ, which isn't calculated. Correlations that make electrons heavier are left out.", "In reality an actinide's 5f bands are much changed by spin–orbit coupling and by correlation, which are left out, so these figures are only a rough guide wherever those bands reach the Fermi level.", "These are the figures of the magnetic order that is given, and can change much with that order.", "The remaining notes are on the crystal's structure and ground state.", "Few compounds of Pa have been made, so a missing competing phase is likelier than usual.", "A partly filled 5f shell has several states in r²SCAN, and a calculation can end in one that is up to 0.1 eV per atom above the lowest, with another gap and another ranking of the magnetic orders.", "r²SCAN puts the filled 5f levels of protactinium too high and the empty ones too low, which can close a gap, and then makes its magnetic order unreliable.", "r²SCAN+rVV10 can give a metal moments that are too large, or that the real one lacks, and can choose the wrong order."], "caution": "The crystal's structure or ground state is in some doubt; see the notes after the results.", "structure": {"cell": {"a": 7.018, "b": 3.958, "c": 8.184, "beta": 105.33}, "sites": [["Tl", "1a", 0, 0, 0], ["Tl", "1e", 0.5, 0.5, 0], ["Sc", "1f", 0, 0.5, 0.5], ["Pa", "1g", 0.5, 0, 0.5], ["Se", "2m", 0.2192, 0, 0.6967], ["Se", "2n", 0.2503, 0.5, 0.29]], "relaxed_in": "r²SCAN+rVV10", "starting_structure": "a calculated one from the Alexandria database"}, "values": {"plasma_frequency_eV": 1.07, "rms_fermi_velocity_1e5_m_per_s": 1.73, "resistivity_times_mean_free_path_1e-16_ohm_m2": 78.8, "lowest_plasma_frequency_eV": 0.94, "highest_plasma_frequency_eV": 1.16, "resistivity_times_mean_free_path_along_best_axis_1e-16_ohm_m2": 69.1, "resistivity_times_mean_free_path_along_worst_axis_1e-16_ohm_m2": 103, "spin_polarisation_of_current_percent": 76}, "ground_state": {"method": "r²SCAN+rVV10", "program": "dft", "energy_above_hull_meV_per_atom": 68, "magnetic_order": "ferromagnetic", "kind_of_order_is_decided_in_this_method": false}, "notes_on_the_results": {"notes": ["The plasma frequency is 1.16 eV along b, 1.11 at 5° from a and 0.94 at 5° from the normal to the ab plane, with a root mean square of 1.07.", "The resistivity times λ is 69.1 × 10⁻¹⁶ Ω m² along b, 72.1 at 3° from a and 103 at 3° from the normal to the ab plane, with a harmonic mean of 78.8.", "The mean plasma frequency is 1.01 eV for the majority spin and 0.37 eV for the minority spin, which add in squares. In these sums the two spins have 0.38 and 0.03 states per eV and atom, with root-mean-square velocities of 1.68 and 2.25 × 10⁵ m/s. With one relaxation time, the current's spin polarisation is 76%, in favour of the majority spin.", "The remaining notes are on the crystal's structure and ground state.", "The ground state's moments on protactinium are the spins alone, without the orbital moments that spin–orbit coupling brings. The real moments on protactinium, and their order, may be quite different, or they may vanish.", "The magnetic order is undecided, since the lowest states are too close to rank with confidence.", "Spin–orbit coupling takes the ground state's density of states at the Fermi level from 0.42 to 0.53 per eV per atom."]}, "run_times": {"this_property": ["r²SCAN+rVV10 single point with band energies, 5 runs (8 atoms, 448 k-points, spin-polarised): from 17 s (bands at 320 k-points) to 77 s (bands at 663 k-points) on 16 vCPUs, summing to 4.2 min.", "BoltzTraP2, band interpolation and Boltzmann transport, 3 runs (8 atoms, 9 bands): from 3 s (95 irreducible k-points) to 5 s (663 irreducible k-points) on 4 vCPUs (Intel Xeon), summing to 11 s.", "Together these used 67 vCPU-minutes."]}}